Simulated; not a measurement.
{"material": "amorphous SiO₂/largely crystalline HfO₂ with an oxide layer of Tl", "family": "dipole layers between amorphous silica and largely crystalline hafnia", "design": {"dopant": "Tl", "codopant": null, "share": 50}, "added_cations_1e14_per_cm2": {"Tl": 7.26}, "method": "Learned potentials made this structure. NEP89 quenched the two films, and PET-MAD relaxed them, and then, with every mass set to 25 u, melted the middle of the stack at 5000 K, held it at 3200 K for 4.5 ps, cooled it to 1400 K in 9 ps and then to 100 K, and relaxed it. r²SCAN at 500 eV (PAW, Γ point, dipole correction) then relaxed it for up to 12 steps, towards 0.12 eV/Å. Atoms tagged 0 stayed where the potentials put them, and those tagged 2 moved as one body. The undoped stacks' and crystalline oxides' values were calculated beforehand in the DFT code, with the same PAW files. A threshold shift is the vacuum step of a blank, which is the same stack with a layer of HfO₂, less this stack's.", "check_against_measurements": "This method missed its check: for six elements, differences between mean shifts were 0.32 V off, where 0.25 was allowed and predicting no change gives 0.44. That supports a large change's direction, and not its size. The other quantities are unchecked. No measured shift was compared for Tl.", "limits": "There is no silicon channel, gate metal or fixed charge, and the layer was put at the interface by hand. The potentials have no explicit long-range electrostatics. PET-MAD's energies favour large dipoles more than r²SCAN's do, so it probably exaggerates differences between layers. The slab's free faces can set its gap. The melt's height is fixed by an assumed volume for each oxide, which the added thickness mostly repeats.", "note": "This is one small glass. Its step scatters from glass to glass by 0.6 to 1.2 V, depending on the layer, so only the mean of many is a prediction. A state's shares are as the DFT code divides it among the atoms, and another division would give other shares.", "zero_of_the_shifts": "The blank only adds HfO₂ to HfO₂, which should shift nothing, yet its vacuum step lies 0.26 ± 0.05 V from that of the stack with no layer, for an unknown cause. So the zero of these shifts is unsure by about that much, and those from the blank were mostly more negative than the measured ones.", "threshold_shift_of_all_cells_V": {"mean": -1.111, "standard_error": 0.082, "cells": 122, "mean_from_the_stack_with_no_layer": -0.859}, "r2SCAN": {"vacuum_step_hafnia_less_silica_eV": -0.936, "slab_gap_eV": 3.413, "highest_filled_state_shares": {"O": 0.55, "Si": 0.0, "Hf": 0.03, "Tl": 0.42}, "lowest_empty_state_shares": {"O": 0.28, "Si": 0.01, "Hf": 0.01, "Tl": 0.7}, "threshold_shift_V": -0.492, "largest_force_left_eV_per_angstrom": 0.118, "dopants": {"Tl": {"effective_coordination_number": 2.91, "oxygen_bond_angstrom": 2.53, "share_of_its_oxygens_on_Si": 0.29, "share_of_its_oxygens_on_Hf": 0.81}}, "Si_O_Si_bridges": 47, "oxygens_on_one_Si": 3, "O_O_bonds": 0}, "structure_from_the_learned_potentials": {"cell_angstrom": [10.5, 10.5, 29.0], "elements": "O Si Si Si O O O Si O O O Si Si O Si O Si Si Si O Si O O Si O O O Si Si O O O O O Si O O Si O O Si O O O O Si O O Si O O O O Si O Si O O O Si Si O O Si O O O O O O O O O O O O O O O Hf O O O Hf O O O Hf O O Hf O Hf O O O O Hf O O O Hf O O Hf O O Hf Hf Hf O O O Hf O Hf O O O O O Hf Hf Hf Hf O O O Hf Hf O O Hf O O O Hf Hf Hf O Hf O O O Tl Tl O Tl O Tl Tl O O Tl Tl Tl", "tags": "001111000001101110010001101001100011101001111100110101001111100011011110122121111112121212212111211222211221211221212212121221111222122211212221111111111111", "positions_angstrom": [[3.377, 3.662, 5.768], [4.443, 4.417, 6.752], [7.182, 6.587, 8.914], [3.393, 1.691, 13.628], [7.747, 6.97, 12.098], [1.566, 7.147, 16.584], [4.053, 10.207, 8.216], [3.452, 9.07, 7.214], [10.32, 10.194, 5.581], [0.429, 7.787, 6.864], [9.6, 4.135, 7.079], [3.47, 9.523, 12.086], [4.783, 0.327, 9.529], [0.727, 4.237, 5.124], [2.914, 6.805, 12.75], [4.289, 1.837, 9.684], [0.999, 8.011, 11.103], [1.226, 7.245, 8.213], [0.24, 4.218, 8.198], [4.52, 4.263, 10.757], [5.361, 7.169, 6.696], [0.87, 9.965, 8.036], [9.397, 2.346, 5.09], [8.46, 8.129, 11.171], [0.761, 1.185, 9.942], [4.699, 8.564, 6.309], [8.262, 1.886, 10.756], [9.644, 3.925, 5.492], [10.428, 0.563, 8.711], [1.89, 9.294, 11.598], [9.045, 10.422, 9.244], [4.219, 6.012, 6.629], [7.773, 5.666, 7.724], [6.551, 6.678, 5.704], [1.403, 2.212, 11.053], [1.838, 6.68, 11.501], [9.933, 3.738, 9.52], [0.819, 9.331, 6.536], [4.462, 2.82, 12.939], [2.749, 7.837, 8.051], [1.814, 3.294, 5.97], [8.227, 7.634, 9.623], [2.363, 1.6, 12.151], [3.63, 10.5, 13.38], [6.161, 4.878, 12.648], [4.657, 4.295, 12.352], [6.019, 4.172, 6.359], [0.948, 5.666, 8.309], [7.855, 0.371, 10.236], [6.42, 0.362, 9.49], [9.992, 1.498, 7.458], [9.997, 8.169, 11.726], [1.41, 1.772, 5.56], [3.75, 3.346, 9.691], [2.364, 9.515, 6.085], [7.235, 5.285, 6.214], [3.997, 8.002, 12.421], [2.192, 3.341, 10.172], [0.655, 7.905, 9.554], [9.268, 3.189, 10.902], [7.274, 5.464, 11.637], [4.112, 3.984, 8.276], [5.928, 7.349, 8.224], [10.37, 1.303, 5.876], [6.731, 5.606, 10.12], [0.06, 2.801, 11.81], [1.483, 3.366, 7.568], [7.856, 9.649, 11.362], [4.361, 10.0, 10.838], [8.503, 4.402, 11.645], [2.062, 7.289, 13.993], [8.346, 4.826, 5.098], [10.262, 1.56, 18.154], [3.348, 5.273, 22.092], [10.347, 0.022, 22.089], [8.64, 1.243, 20.295], [6.847, 7.8, 21.902], [7.119, 1.268, 18.088], [5.07, 6.449, 20.29], [1.562, 0.399, 18.22], [6.608, 6.451, 18.097], [0.403, 4.437, 19.054], [1.638, 1.66, 20.122], [10.348, 3.799, 23.478], [2.806, 9.644, 19.038], [8.596, 2.505, 23.849], [4.354, 1.725, 15.118], [1.598, 1.135, 22.372], [3.085, 1.838, 17.853], [5.097, 7.757, 23.857], [3.348, 3.797, 23.474], [8.288, 8.98, 19.519], [5.099, 1.134, 22.372], [1.311, 10.097, 16.399], [1.553, 6.958, 20.058], [10.099, 6.897, 18.021], [3.346, 2.546, 21.888], [8.745, 0.112, 18.407], [0.131, 9.474, 18.73], [1.602, 4.945, 23.908], [3.348, 0.019, 22.086], [8.598, 6.391, 22.389], [1.597, 2.505, 23.842], [8.341, 3.668, 19.416], [3.555, 7.999, 19.776], [8.598, 10.202, 23.906], [10.348, 5.275, 22.096], [6.814, 7.59, 19.747], [10.347, 9.054, 23.484], [0.079, 8.469, 16.63], [3.53, 6.794, 18.159], [5.098, 2.504, 23.844], [10.34, 2.55, 21.891], [1.607, 5.714, 18.053], [5.098, 4.944, 23.907], [10.101, 7.787, 19.798], [10.339, 7.801, 21.903], [8.595, 7.758, 23.864], [4.77, 4.312, 16.552], [6.846, 2.548, 21.889], [9.796, 7.992, 14.896], [8.597, 1.138, 22.374], [6.871, 2.359, 19.75], [5.1, 6.386, 22.385], [6.849, 3.797, 23.477], [5.341, 8.892, 19.456], [5.033, 1.361, 20.262], [1.682, 4.326, 16.524], [3.227, 3.078, 16.243], [3.348, 9.053, 23.481], [6.85, 5.273, 22.094], [1.599, 10.2, 23.903], [10.15, 2.838, 19.761], [5.097, 10.2, 23.903], [1.595, 7.758, 23.856], [8.6, 4.946, 23.91], [4.934, 5.323, 18.317], [3.505, 2.638, 19.761], [6.848, 9.052, 23.483], [2.184, 2.416, 14.536], [1.598, 6.387, 22.386], [6.849, 0.02, 22.089], [3.346, 7.798, 21.9], [8.586, 6.555, 20.329], [10.377, 2.855, 15.316], [0.364, 10.259, 13.82], [3.625, 5.37, 12.985], [5.126, 10.34, 17.417], [3.072, 4.418, 18.939], [6.537, 2.673, 15.251], [7.452, 8.481, 14.997], [8.776, 9.661, 16.708], [5.416, 3.685, 19.362], [8.528, 5.037, 17.381], [0.181, 5.904, 14.282], [3.588, 8.049, 15.703]]}, "structure_after_r2SCAN": {"cell_angstrom": [10.5, 10.5, 29.0], "elements": "O Si Si Si O O O Si O O O Si Si O Si O Si Si Si O Si O O Si O O O Si Si O O O O O Si O O Si O O Si O O O O Si O O Si O O O O Si O Si O O O Si Si O O Si O O O O O O O O O O O O O O O Hf O O O Hf O O O Hf O O Hf O Hf O O O O Hf O O O Hf O O Hf O O Hf Hf Hf O O O Hf O Hf O O O O O Hf Hf Hf Hf O O O Hf Hf O O Hf O O O Hf Hf Hf O Hf O O O Tl Tl O Tl O Tl Tl O O Tl Tl Tl", "tags": "001111000001101110010001101001100011101001111100110101001111100011011110122121111112121212212111211222211221211221212212121221111222122211212221111111111111", "positions_angstrom": [[3.377, 3.662, 5.768], [4.443, 4.417, 6.752], [7.152, 6.555, 8.924], [3.229, 1.58, 13.701], [7.636, 6.947, 12.092], [1.125, 6.156, 16.771], [4.053, 10.207, 8.216], [3.452, 9.07, 7.214], [10.32, 10.194, 5.581], [0.429, 7.787, 6.864], [9.6, 4.135, 7.079], [3.389, 9.466, 12.043], [4.76, 0.304, 9.544], [0.727, 4.237, 5.124], [2.768, 6.783, 12.832], [4.221, 1.802, 9.678], [0.909, 7.992, 11.106], [1.226, 7.245, 8.213], [0.24, 4.218, 8.198], [4.448, 4.125, 10.857], [5.361, 7.169, 6.696], [0.87, 9.965, 8.036], [9.397, 2.346, 5.09], [8.379, 8.102, 11.183], [0.743, 1.186, 9.951], [4.699, 8.564, 6.309], [8.239, 1.873, 10.744], [9.644, 3.925, 5.492], [10.428, 0.563, 8.711], [1.822, 9.272, 11.536], [9.035, 10.423, 9.232], [4.219, 6.012, 6.629], [7.773, 5.666, 7.724], [6.551, 6.678, 5.704], [1.363, 2.236, 11.057], [1.696, 6.657, 11.588], [9.89, 3.749, 9.503], [0.819, 9.331, 6.536], [4.342, 2.842, 13.228], [2.749, 7.837, 8.051], [1.814, 3.294, 5.97], [8.193, 7.59, 9.636], [2.349, 1.711, 12.168], [3.523, 10.454, 13.305], [6.065, 4.849, 12.672], [4.548, 4.247, 12.452], [6.019, 4.172, 6.359], [0.948, 5.666, 8.309], [7.838, 0.358, 10.223], [6.391, 0.369, 9.495], [9.992, 1.498, 7.458], [9.912, 8.143, 11.725], [1.41, 1.772, 5.56], [3.703, 3.318, 9.685], [2.364, 9.515, 6.085], [7.235, 5.285, 6.214], [3.853, 7.951, 12.457], [2.131, 3.346, 10.12], [0.619, 7.878, 9.547], [9.218, 3.196, 10.882], [7.168, 5.436, 11.637], [4.112, 3.984, 8.276], [5.928, 7.349, 8.224], [10.37, 1.303, 5.876], [6.634, 5.581, 10.112], [0.015, 2.832, 11.793], [1.483, 3.366, 7.568], [7.798, 9.631, 11.336], [4.329, 9.929, 10.82], [8.412, 4.388, 11.62], [1.917, 7.19, 14.125], [8.346, 4.826, 5.098], [9.752, 0.639, 18.583], [2.831, 4.368, 22.515], [9.83, -0.883, 22.512], [8.133, 0.314, 20.714], [6.33, 6.895, 22.325], [6.575, 0.217, 18.547], [4.552, 5.544, 20.717], [1.079, -0.458, 18.675], [6.119, 5.514, 18.56], [-0.121, 3.525, 19.438], [1.134, 0.778, 20.524], [9.831, 2.894, 23.901], [2.297, 8.793, 19.546], [8.079, 1.6, 24.272], [4.095, 1.372, 15.233], [1.08, 0.23, 22.794], [2.612, 0.982, 18.201], [4.58, 6.852, 24.28], [2.831, 2.892, 23.897], [7.809, 8.056, 19.96], [4.582, 0.229, 22.795], [0.934, 9.2, 16.861], [1.056, 6.054, 20.526], [9.75, 6.018, 18.408], [2.829, 1.641, 22.311], [8.271, -0.838, 18.834], [-0.328, 8.58, 19.179], [1.084, 4.04, 24.331], [2.83, -0.886, 22.509], [8.08, 5.486, 22.812], [1.08, 1.6, 24.265], [7.808, 2.718, 19.817], [3.02, 7.118, 20.212], [8.081, 9.297, 24.328], [9.831, 4.37, 22.519], [6.325, 6.689, 20.174], [9.83, 8.149, 23.907], [-0.297, 7.596, 17.008], [2.964, 5.926, 18.587], [4.58, 1.599, 24.267], [9.823, 1.645, 22.314], [1.1, 4.776, 18.412], [4.581, 4.039, 24.33], [9.626, 6.87, 20.215], [9.822, 6.896, 22.326], [8.078, 6.854, 24.287], [4.156, 3.678, 16.956], [6.329, 1.643, 22.312], [9.599, 7.404, 15.147], [8.08, 0.233, 22.797], [6.349, 1.39, 20.156], [4.583, 5.481, 22.808], [6.332, 2.892, 23.9], [4.833, 7.956, 19.804], [4.511, 0.456, 20.696], [1.189, 3.393, 16.93], [2.811, 2.286, 16.576], [2.831, 8.148, 23.904], [6.332, 4.368, 22.517], [1.082, 9.295, 24.326], [9.627, 1.925, 20.17], [4.579, 9.295, 24.326], [1.078, 6.853, 24.279], [8.082, 4.041, 24.332], [4.42, 4.461, 18.819], [2.999, 1.741, 20.154], [6.331, 8.147, 23.906], [1.955, 2.116, 14.646], [1.081, 5.482, 22.809], [6.331, -0.885, 22.512], [2.828, 6.893, 22.323], [8.101, 5.643, 20.736], [10.112, 2.371, 14.989], [0.521, 9.436, 14.333], [3.51, 5.352, 13.026], [4.61, 9.408, 17.798], [2.556, 3.555, 19.437], [6.071, 2.651, 15.308], [7.254, 8.01, 15.121], [8.349, 8.635, 17.168], [4.908, 2.7, 19.63], [8.108, 4.112, 17.828], [0.237, 5.446, 14.481], [3.428, 6.702, 16.095]]}, "run_times": ["melt and quench of 2 cells with the learned potential PET-MAD, 64 runs (156 atoms): 1,839 to 5,260 s each on 4 vCPUs (AMD EPYC, Intel Xeon).", "r²SCAN relaxation, 122 runs (156 atoms): 89 to 1,435 s each on 16 vCPUs (AMD EPYC, Intel Xeon).", "HSE06 single point, 4 runs (156 atoms): 441 to 870 s each on 16 vCPUs (AMD EPYC, Intel Xeon)."]}